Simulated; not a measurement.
{"series": "Loss of NMe2 from Sn(NMe2)ₙMe₄₋ₙ as a radical, in the gas", "what_changes": "the number of NMe2 ligands, n", "about": "These values are gathered from the members' own records, and the series may have further members that aren't given here. A pair of members is compared in the methods that have both. The methods disagree on it if two put it in opposite orders, each by more than any stated margin, and it's otherwise too close to tell if one is within that margin. Signs are counted likewise. A percentage is null where the mean size is within the margin. Agreement between methods doesn't show that they're right.", "quantities": [{"quantity": "the reaction's enthalpy at 298 K, in kJ/mol", "methods_and_checks": ["Single points, in Gaussian bases, on PBE0-D3(BJ) structures, with shared vibrational and spin–orbit terms. CCSD(T) is in a triple-zeta basis, with MP2's correction to quadruple zeta. A member may never have been made. The check that follows covers only the members that are marked as within it. On 36 measured main-group bond enthalpies (nearly all to H, halogens or alkyls, and none of them to Ga or In), ωB97M-V is off by a mean of 10 kJ/mol (3.1%), and passes the marks that were set beforehand."], "members": [{"member": "SnMe3(NMe2)", "ωB97M-V": 264.8, "PBE0-D3(BJ)": 251.1, "r²SCAN-D4": 236.7, "ωB97M(2)": 274.0, "CCSD(T)": 273.9}, {"member": "SnMe2(NMe2)2", "ωB97M-V": 252.7, "PBE0-D3(BJ)": 234.7, "r²SCAN-D4": 214.5, "ωB97M(2)": 261.6, "CCSD(T)": 261.4}, {"member": "SnMe(NMe2)3", "ωB97M-V": 249.9, "PBE0-D3(BJ)": 228.5, "r²SCAN-D4": 202.7, "ωB97M(2)": 257.3, "CCSD(T)": 256.1}, {"member": "Sn(NMe2)4", "ωB97M-V": 238.3, "PBE0-D3(BJ)": 210.8, "r²SCAN-D4": 179.6, "ωB97M(2)": 243.9, "CCSD(T)": 243.3}], "agreement": {"margin": 4.0, "all methods": {"on_each_member's_sign": {"agree": 4, "disagree": 0}, "on_each_pair's_order": {"agree": 5, "disagree": 0, "too_close_to_tell": 1}}, "PBE0-D3(BJ) against ωB97M-V": {"on_each_member's_sign": {"agree": 4, "disagree": 0}, "on_each_pair's_order": {"agree": 5, "disagree": 0, "too_close_to_tell": 1}, "mean_difference": -20.2, "mean_absolute_difference_as_percent_of_the_mean_size": 8.0, "mean_absolute_difference_in_changes_between_members_as_percent_of_their_mean_size": 54.4}, "r²SCAN-D4 against ωB97M-V": {"on_each_member's_sign": {"agree": 4, "disagree": 0}, "on_each_pair's_order": {"agree": 5, "disagree": 0, "too_close_to_tell": 1}, "mean_difference": -43.1, "mean_absolute_difference_as_percent_of_the_mean_size": 17.1, "mean_absolute_difference_in_changes_between_members_as_percent_of_their_mean_size": 122.5}, "ωB97M(2) against ωB97M-V": {"on_each_member's_sign": {"agree": 4, "disagree": 0}, "on_each_pair's_order": {"agree": 5, "disagree": 0, "too_close_to_tell": 1}, "mean_difference": 7.78, "mean_absolute_difference_as_percent_of_the_mean_size": 3.1, "mean_absolute_difference_in_changes_between_members_as_percent_of_their_mean_size": 14.9}, "CCSD(T) against ωB97M-V": {"on_each_member's_sign": {"agree": 4, "disagree": 0}, "on_each_pair's_order": {"agree": 5, "disagree": 0, "too_close_to_tell": 1}, "mean_difference": 7.25, "mean_absolute_difference_as_percent_of_the_mean_size": 2.9, "mean_absolute_difference_in_changes_between_members_as_percent_of_their_mean_size": 18.0}}}, {"quantity": "the length of the bond that breaks, in Å", "methods_and_checks": ["Relaxed in PBE0-D3(BJ), in the DFT code. On 33 measured gas-phase bond lengths, PBE0-D3(BJ) is off by a mean of 0.009 Å (0.5%), and passes the marks that were set beforehand."], "members": [{"member": "SnMe3(NMe2)", "PBE0-D3(BJ)": 2.046}, {"member": "SnMe2(NMe2)2", "PBE0-D3(BJ)": 2.043}, {"member": "SnMe(NMe2)3", "PBE0-D3(BJ)": 2.029}, {"member": "Sn(NMe2)4", "PBE0-D3(BJ)": 2.023}]}]}